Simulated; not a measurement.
{"formula": "K4Be3O5", "space_group": "C2/c", "property": "relaxed structure and formation energy", "method": {"name": "r²SCAN", "program": "dft", "known_error": "On oxides and halides in our tests, it missed measured formation enthalpies by 0.07 eV per atom and volumes by 1% on average. Its competing phases and elements may have used any of our builds. Put on one zero, their energies agreed within 0.13 meV per atom in nine of ten, but about one magnetic run in fifty ended in another state."}, "notes": ["A learned potential took the relaxation's first steps, and DFT finished it. No distortion of lower symmetry was looked for, except any that an order of spins or orbitals brings, so the crystal may be unstable against one.", "The hull is built from a list of measured and predicted phases of these elements, in the same method. Most of those were relaxed by a learned potential and then loosely by DFT, which in a few left the potential's cell as it was.", "A label such as K1 counts that element's sites, in the structure's order.", "The formation energy is relative to bcc K, hcp Be and O₂ molecules.", "Our list of phases has no other structure of this formula, so none was compared.", "The gap in r²SCAN is typically 20 to 30% too narrow, by our tests."], "structure": {"cell": {"a": 10.28, "b": 7.214, "c": 10.733, "beta": 118.1}, "sites": [["K", "8f", 0.1659, 0.107, 0.0937], ["K", "8f", 0.1726, 0.4203, 0.5767], ["Be", "4e", 0, 0.2314, 0.25], ["Be", "4e", 0, 0.5197, 0.25], ["Be", "4e", 0, 0.8096, 0.25], ["O", "4e", 0, 0.021, 0.25], ["O", "8f", 0.052, 0.324, 0.8783], ["O", "8f", 0.1274, 0.3609, 0.2672]], "relaxed_in": "r²SCAN", "before_relaxation": {"source": "a calculated one from the Materials Project", "space_group": "C2/c", "cell": {"a": 10.284, "b": 7.232, "c": 10.722, "beta": 118.06}, "sites": [["K", "8f", 0.1663, 0.109, 0.0946], ["K", "8f", 0.1729, 0.4186, 0.5756], ["Be", "4e", 0, 0.2326, 0.25], ["Be", "4e", 0, 0.521, 0.25], ["Be", "4e", 0, 0.811, 0.25], ["O", "4e", 0, 0.0223, 0.25], ["O", "8f", 0.0512, 0.3231, 0.8785], ["O", "8f", 0.1279, 0.3623, 0.2682]]}}, "values": {"formation_energy_eV_per_atom": -2.203, "energy_above_hull_meV_per_atom": 0, "cohesive_energy_eV_per_atom": 4.62, "band_gap_eV": 3.92, "gap_is_direct": false, "least_direct_gap_eV": 3.98, "density_g_per_cm3": 2.49, "volume_Å3_per_atom": 14.63, "magnetic_order": "none", "dimensions_of_bonding": 3, "is_polar": false, "nearest_neighbours_Å": {"Be–O": 1.52, "K–O": 2.57}, "neighbours": {"K1": "6 O (5 at 2.57 to 2.97 and 1 at 3.38 Å), 4 Be at 3.04 to 3.36 Å and 2 K at 3.13 and 3.28 Å [1 more O at 3.73 Å]", "K2": "6 O at 2.64 to 3.16 Å, 1 K at 3.13 Å and 3 Be (1 at 3.15 and 2 at 3.18 Å) [1 more O at 3.55 Å]", "Be1 and Be3": "3 O at 1.52 to 1.55 Å [BeO₃ trigonal plane]", "Be2": "4 O (2 at 1.66 and 2 at 1.68 Å) [BeO₄ tetrahedron, angles 94 to 119°]", "O1": "2 Be at 1.52 and 1.53 Å (180° apart) and 6 K (2 at 2.97, 2 at 3.01 and 2 at 3.38 Å)", "O2": "2 Be at 1.55 and 1.66 Å (81° apart) and 4 K at 2.57 to 2.82 Å", "O3": "2 Be at 1.55 and 1.68 Å (80° apart) and 5 K (4 at 2.63 to 2.81 and 1 at 3.16 Å)"}, "shortest_distances_of_other_pairs_Å": {"Be–Be": 2.08}, "lowest_mixture_of_other_formulas": [{"formula": "K2BeO2", "space_group": "P2_1/c", "share_of_atoms": 0.583, "formation_energy_eV_per_atom": -2.007, "structure_is_from": "the Materials Project"}, {"formula": "K6Be8O11", "space_group": "P-1", "share_of_atoms": 0.417, "formation_energy_eV_per_atom": -2.419, "structure_is_by_analogy": true}], "energy_above_that_mixture_meV_per_atom": -24}, "notes_on_the_results": {"notes": ["Through their 3 O, Be1 and Be3 each share an edge with 1 Be, and a corner with 1 Be (Be–O–Be 180°). Through its 4 O, Be2 shares edges with 2 Be. That count leaves out K.", "The relaxed crystal is itself among the listed phases, one from the Materials Project, and the Materials Project or the COD lists a sample in its space group.", "No moments survive from a start with parallel spins.", "The band gap is indirect, from a point near k = (0.51, 0, −0.72) to Γ. The least direct gap lies at Γ. Here k is in the reciprocal axes of the conventional cell."]}, "run_times": {"relaxation_and_ground_state": ["r²SCAN single point, 2 runs (24 atoms): 7 s (40 k-points, spin-polarised) and 10 s (120 k-points) on 16 vCPUs (AMD EPYC).", "r²SCAN relaxation (24 atoms, 40 k-points, 5 steps): 10 s on 16 vCPUs (AMD EPYC).", "r²SCAN single point with band energies, 3 runs (24 atoms, 40 k-points): from 7 s (bands at 19 k-points) to 9 s (bands at 79 k-points) on 16 vCPUs (AMD EPYC), summing to 24 s.", "Together these used 14 vCPU-minutes."]}}